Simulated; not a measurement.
{"material": "amorphous Hf₀.₆Si₀.₄O₁.₄₅N₀.₃₆ on InAlAs₂", "family": "amorphous insulators on silicon, germanium and other cubic channels", "design": {"channel": "InAlAs2", "host": "Hf", "guest": "Si", "share": 0.4, "nitrogen": 0.2}, "what": "one periodic stack of amorphous Hf₀.₆Si₀.₄O₁.₄₅N₀.₃₆ and InAlAs₂(001), with two interfaces", "formula": "Al24Hf32In24As40N22O85Si21", "method": "A stack is periodic, with two abrupt interfaces on InAlAs₂(001), and has no native oxide, interlayer, hydrogen or fixed charge. Both of the channel's faces end in Al and In. The insulator has just enough extra anions to take the electrons of the faces' cut bonds. The channel is an unstrained, ordered cell of eight atoms, and not a random alloy. The insulator was melted and quenched between the faces by the learned potential PET-MAD, with every mass set to 25 u, under restraints that keep the channel whole, its back bonds free of anions, the anions apart and the film unpolarised. Then r²SCAN relaxed it for up to about eight steps at one k-point, with the channel's inner planes held, and lined up the two sides by the potentials at their atoms. The insulator's edges are medians over 6 cells of the glass alone, which PET-MAD quenched and r²SCAN relaxed. They are from PBE0 with 1/ε∞ of exact exchange, in one snapshot of PET-MAD's zero-point and 300 K vibrations. The channel's edges are HSE06's at r²SCAN's lattice, with the valence edge raised as spin–orbit coupling raises r²SCAN's. The code is our DFT code, but for the channel's lattice and spin–orbit shift and the glass's ε∞, which are VASP's.", "check_against_measurements": {"summary": "This method failed its check, against internal photoemission from one group on 12 channels and photoemission from seven groups on silicon. Between channels, a change in the insulator's conduction edge over the channel's valence edge was 0.68 eV off (root mean square), where 0.5 was allowed and predicting no change gives 0.70. A change of insulator was 0.69 eV off for electrons, against 0.64, and 0.87 for holes, against 0.92. Without silica, both were about twice as far off as predicting no change. Against internal photoemission, the conduction edges of insulators other than silica lay 0.5 eV too low on silicon, on average, and 0.5 eV too high on germanium. Barriers for holes were 0.7 eV too high on average, and Al₂O₃'s and HfO₂'s on silicon 0.9 to 2.3 eV too high. Nine of the alloy channels weren't compared, SiGe among them. The channel's gap, which the barrier for electrons subtracts, is unchecked, as are the density, the permittivity and the bonds.", "properties": {}}, "caveats": ["The potential feels no long-range field, and it sets where the ions near the interface end up, and so the interface's dipole. Melting eight pairs again in r²SCAN moved their mean barriers by up to 0.7 eV, and the standard errors leave that out.", "A stack has a gap if r²SCAN gives it over 0.3 eV at its one k-point. The others are averaged in, and the mean is unsound if they are the majority.", "By our own rule, a cell is partly crystallised if its cations' strongest Bragg peak is over half a perfect crystal's. Glassy ones have 0.15 to 0.4 of it, and some lie between.", "The hybrid's gaps of these glasses can miss those of real films by about 2 eV either way. Silica's is 9.9 eV against a measured 8.9 (Afanas'ev and Stesmans, 2000)."], "this_stack": {"electron_barrier_ev": 1.619, "hole_barrier_ev": 2.757, "r2scan_gap_at_one_k_point_ev": 1.846}, "mean_of_all_stacks": {"electron_barrier_ev": 1.953, "hole_barrier_ev": 2.42, "percent_with_a_gap": 100.0}, "partly_crystallised": false, "strongest_bragg_peak_of_the_cations": 0.215, "mean_atom_of_the_channel_faces": {"bonds_to_insulator_anions": 2.062, "bonds_to_insulator_cations": 0.188, "bonds_along_the_face": 0.0, "share_with_under_four_bonds": 0.0}, "largest_force_left_ev_angstrom": 0.106, "quench_ps": 13.8, "structure_from_learned_potential": {"lattice_angstrom": [[11.771, 0.0, 0.0], [0.0, 11.771, 0.0], [0.0, 0.0, 31.65]], "sites_fractional": [["Al", 0.0221, 0.023, 0.4754], ["In", 0.2521, 0.2499, 0.4661], ["Al", 0.998, 0.5097, 0.4665], ["In", 0.2615, 0.7684, 0.451], ["Al", 0.5046, 0.9933, 0.4557], ["In", 0.703, 0.1933, 0.4715], ["Al", 0.5064, 0.5243, 0.4671], ["In", 0.7059, 0.7478, 0.4629], ["As", 0.1077, 0.3724, 0.4205], ["As", 0.3853, 0.1318, 0.4175], ["As", 0.1057, 0.8908, 0.4193], ["As", 0.3804, 0.6148, 0.4132], ["As", 0.6137, 0.3723, 0.4267], ["As", 0.8835, 0.1254, 0.426], ["As", 0.6148, 0.877, 0.4067], ["As", 0.8746, 0.6342, 0.4232], ["Al", 0.9962, 0.2469, 0.3744], ["In", 0.2507, 0.0039, 0.3713], ["Al", 0.9948, 0.7529, 0.374], ["In", 0.2399, 0.4905, 0.371], ["Al", 0.5024, 0.2566, 0.3731], ["In", 0.761, 0.0076, 0.3715], ["Al", 0.496, 0.7439, 0.3691], ["In", 0.7482, 0.4973, 0.3751], ["As", 0.1142, 0.125, 0.3254], ["As", 0.3858, 0.375, 0.3254], ["As", 0.1142, 0.625, 0.3254], ["As", 0.3858, 0.875, 0.3254], ["As", 0.6142, 0.125, 0.3254], ["As", 0.8858, 0.375, 0.3254], ["As", 0.6142, 0.625, 0.3254], ["As", 0.8858, 0.875, 0.3254], ["Al", 0.0, 0.0, 0.2789], ["In", 0.25, 0.25, 0.2789], ["Al", 0.0, 0.5, 0.2789], ["In", 0.25, 0.75, 0.2789], ["Al", 0.5, 0.0, 0.2789], ["In", 0.75, 0.25, 0.2789], ["Al", 0.5, 0.5, 0.2789], ["In", 0.75, 0.75, 0.2789], ["As", 0.1142, 0.375, 0.2324], ["As", 0.3858, 0.125, 0.2324], ["As", 0.1142, 0.875, 0.2324], ["As", 0.3858, 0.625, 0.2324], ["As", 0.6142, 0.375, 0.2324], ["As", 0.8858, 0.125, 0.2324], ["As", 0.6142, 0.875, 0.2324], ["As", 0.8858, 0.625, 0.2324], ["Al", 0.0, 0.25, 0.1859], ["In", 0.25, 0.0, 0.1859], ["Al", 0.0, 0.75, 0.1859], ["In", 0.25, 0.5, 0.1859], ["Al", 0.5, 0.25, 0.1859], ["In", 0.75, 0.0, 0.1859], ["Al", 0.5, 0.75, 0.1859], ["In", 0.75, 0.5, 0.1859], ["As", 0.1142, 0.125, 0.1395], ["As", 0.3858, 0.375, 0.1395], ["As", 0.1142, 0.625, 0.1395], ["As", 0.3858, 0.875, 0.1395], ["As", 0.6142, 0.125, 0.1395], ["As", 0.8858, 0.375, 0.1395], ["As", 0.6142, 0.625, 0.1395], ["As", 0.8858, 0.875, 0.1395], ["Al", 0.0015, 0.9925, 0.0911], ["In", 0.2531, 0.246, 0.0949], ["Al", 0.004, 0.4921, 0.0928], ["In", 0.2565, 0.7449, 0.0936], ["Al", 0.5062, 0.9961, 0.0942], ["In", 0.7631, 0.2353, 0.0907], ["Al", 0.5074, 0.4956, 0.0927], ["In", 0.7577, 0.7444, 0.0915], ["As", 0.1175, 0.3633, 0.0484], ["As", 0.4019, 0.1321, 0.0497], ["As", 0.1172, 0.8568, 0.0444], ["As", 0.4059, 0.6339, 0.0483], ["As", 0.6161, 0.3598, 0.0451], ["As", 0.9075, 0.1215, 0.0415], ["As", 0.6121, 0.8665, 0.0459], ["As", 0.8993, 0.6177, 0.0436], ["Al", 0.0739, 0.2487, 0.9815], ["In", 0.2712, 0.9917, 0.0136], ["Al", 0.054, 0.6964, 0.9952], ["In", 0.2707, 0.49, 0.0147], ["Al", 0.4624, 0.284, 0.9967], ["In", 0.754, 0.9952, 0.0073], ["Al", 0.5276, 0.7294, 0.9933], ["In", 0.7438, 0.4974, 0.0043], ["O", 0.9167, 0.4423, 0.5053], ["N", 0.6984, 0.0808, 0.8636], ["Si", 0.2602, 0.2488, 0.8142], ["Hf", 0.5226, 0.2678, 0.8039], ["O", 0.4793, 0.1779, 0.8583], ["Si", 0.1603, 0.3233, 0.7271], ["O", 0.0262, 0.1213, 0.8309], ["N", 0.7853, 0.9377, 0.673], ["Hf", 0.6827, 0.9837, 0.5439], ["O", 0.2832, 0.732, 0.5153], ["Si", 0.9726, 0.3938, 0.7034], ["O", 0.4733, 0.2889, 0.6677], ["N", 0.4388, 0.4216, 0.5962], ["N", 0.8375, 0.3884, 0.721], ["O", 0.3629, 0.8237, 0.7184], ["O", 0.6517, 0.3189, 0.6255], ["Hf", 0.9888, 0.1645, 0.7668], ["Si", 0.5249, 0.3764, 0.6341], ["O", 0.8642, 0.6891, 0.8862], ["Hf", 0.5815, 0.1599, 0.9107], ["N", 0.1409, 0.8261, 0.6818], ["O", 0.1469, 0.0955, 0.8962], ["O", 0.6458, 0.4836, 0.7501], ["Si", 0.6086, 0.4198, 0.8707], ["Si", 0.63, 0.139, 0.7188], ["N", 0.2628, 0.1077, 0.8243], ["O", 0.2801, 0.5055, 0.9023], ["O", 0.9839, 0.521, 0.5794], ["Si", 0.9606, 0.8692, 0.5591], ["Si", 0.492, 0.5258, 0.5637], ["O", 0.9803, 0.4549, 0.6574], ["O", 0.851, 0.3435, 0.5805], ["O", 0.9524, 0.3598, 0.7989], ["N", 0.372, 0.6574, 0.825], ["N", 0.1464, 0.2843, 0.7804], ["Si", 0.0792, 0.4215, 0.7907], ["Hf", 0.7948, 0.4198, 0.7861], ["O", 0.5071, 0.99, 0.9049], ["Hf", 0.7684, 0.8285, 0.7234], ["N", 0.5452, 0.9033, 0.8062], ["O", 0.8323, 0.5714, 0.8006], ["Hf", 0.7263, 0.6599, 0.9213], ["O", 0.3256, 0.9123, 0.7888], ["Hf", 0.714, 0.9293, 0.9066], ["O", 0.4631, 0.8051, 0.9523], ["O", 0.4113, 0.8804, 0.47], ["N", 0.2587, 0.2534, 0.5324], ["O", 0.4655, 0.4771, 0.5169], ["O", 0.8059, 0.4817, 0.9411], ["O", 0.1477, 0.7174, 0.8781], ["O", 0.8224, 0.6004, 0.6324], ["O", 0.1851, 0.0662, 0.6732], ["Hf", 0.8664, 0.135, 0.8632], ["O", 0.689, 0.0365, 0.744], ["O", 0.005, 0.7398, 0.5511], ["N", 0.3713, 0.859, 0.8704], ["O", 0.0042, 0.4632, 0.906], ["Si", 0.8364, 0.07, 0.6786], ["O", 0.3671, 0.3106, 0.7891], ["O", 0.9447, 0.3104, 0.9662], ["O", 0.1583, 0.5948, 0.9782], ["O", 0.0076, 0.9441, 0.52], ["Si", 0.1589, 0.0185, 0.9384], ["O", 0.0822, 0.0109, 0.7603], ["O", 0.2147, 0.5151, 0.5693], ["Si", 0.3833, 0.6892, 0.7058], ["Hf", 0.4653, 0.7844, 0.5181], ["Si", 0.1251, 0.1992, 0.5403], ["O", 0.0351, 0.6661, 0.6448], ["N", 0.1521, 0.5103, 0.8199], ["Hf", 0.2138, 0.9384, 0.7255], ["Hf", 0.4174, 0.0168, 0.8375], ["N", 0.8036, 0.8721, 0.787], ["O", 0.6325, 0.6323, 0.9757], ["O", 0.5803, 0.4823, 0.6648], ["Hf", 0.1504, 0.651, 0.5411], ["O", 0.6342, 0.6819, 0.7915], ["Hf", 0.6165, 0.9252, 0.6525], ["Si", 0.0965, 0.7957, 0.6326], ["O", 0.6326, 0.8326, 0.5179], ["O", 0.2633, 0.3192, 0.8584], ["O", 0.6732, 0.3619, 0.8277], ["Si", 0.952, 0.5618, 0.627], ["Hf", 0.0014, 0.8135, 0.8927], ["Hf", 0.659, 0.6223, 0.6358], ["O", 0.4815, 0.6322, 0.7349], ["O", 0.4476, 0.2087, 0.9472], ["O", 0.6203, 0.5497, 0.5813], ["N", 0.3833, 0.4026, 0.9777], ["O", 0.8272, 0.9014, 0.5615], ["O", 0.435, 0.9201, 0.6422], ["Hf", 0.7958, 0.7187, 0.8275], ["O", 0.8971, 0.1321, 0.6366], ["Hf", 0.5173, 0.7555, 0.837], ["Si", 0.4551, 0.0075, 0.5986], ["O", 0.8371, 0.1438, 0.7998], ["Hf", 0.0864, 0.1646, 0.6411], ["N", 0.4248, 0.9011, 0.5635], ["O", 0.5933, 0.8564, 0.7136], ["Hf", 0.3125, 0.4966, 0.8396], ["Si", 0.1432, 0.0571, 0.8468], ["Si", 0.6138, 0.6181, 0.7461], ["Hf", 0.1055, 0.6831, 0.7164], ["Hf", 0.3535, 0.1636, 0.6742], ["O", 0.1744, 0.3092, 0.9477], ["Hf", 0.3757, 0.7783, 0.6095], ["N", 0.0416, 0.2627, 0.7027], ["O", 0.096, 0.1432, 0.4936], ["O", 0.5613, 0.6553, 0.482], ["N", 0.2925, 0.966, 0.947], ["O", 0.0952, 0.1194, 0.5803], ["Hf", 0.3185, 0.3344, 0.9244], ["Si", 0.9036, 0.3846, 0.9259], ["Hf", 0.7672, 0.2122, 0.5997], ["O", 0.2625, 0.6261, 0.712], ["Si", 0.4023, 0.9003, 0.9221], ["O", 0.7282, 0.1685, 0.6811], ["Si", 0.9481, 0.4052, 0.5525], ["O", 0.0168, 0.8868, 0.6082], ["O", 0.7639, 0.1463, 0.5441], ["O", 0.1063, 0.5923, 0.4862], ["O", 0.0106, 0.7036, 0.9426], ["O", 0.76, 0.8206, 0.9505], ["Hf", 0.1229, 0.575, 0.9148], ["N", 0.6021, 0.0334, 0.5997], ["O", 0.5283, 0.0733, 0.6936], ["N", 0.0801, 0.4594, 0.7348], ["O", 0.4279, 0.679, 0.6575], ["O", 0.8663, 0.2859, 0.8908], ["N", 0.6631, 0.7792, 0.8736], ["O", 0.4799, 0.4136, 0.851], ["O", 0.8777, 0.9583, 0.8845], ["O", 0.0544, 0.3181, 0.5515], ["O", 0.2078, 0.2773, 0.6288], ["O", 0.9654, 0.7666, 0.8282], ["O", 0.0656, 0.9197, 0.9351], ["N", 0.615, 0.2619, 0.7449], ["Hf", 0.2528, 0.782, 0.8294], ["O", 0.7005, 0.6672, 0.7087], ["O", 0.6244, 0.3255, 0.9072], ["O", 0.1145, 0.9204, 0.8421], ["Hf", 0.6928, 0.0022, 0.8046], ["O", 0.2784, 0.2907, 0.7076], ["O", 0.129, 0.1033, 0.9787], ["Hf", 0.6776, 0.3657, 0.7001], ["O", 0.6883, 0.0624, 0.9499], ["O", 0.5036, 0.0993, 0.7857], ["Hf", 0.2755, 0.3655, 0.5807], ["O", 0.9125, 0.0792, 0.7198], ["O", 0.9399, 0.7672, 0.7315], ["O", 0.6466, 0.5483, 0.88], ["O", 0.4384, 0.658, 0.5682], ["Hf", 0.9896, 0.8674, 0.781], ["O", 0.1453, 0.784, 0.7669], ["O", 0.3409, 0.0517, 0.7242], ["O", 0.6233, 0.7794, 0.6235], ["N", 0.6053, 0.0583, 0.4915], ["O", 0.3804, 0.116, 0.6126], ["Hf", 0.4714, 0.9465, 0.7459], ["O", 0.2054, 0.7598, 0.6023]]}, "structure_after_r2scan": {"lattice_angstrom": [[11.771, 0.0, 0.0], [0.0, 11.771, 0.0], [0.0, 0.0, 31.65]], "sites_fractional": [["Al", 0.0217, 0.0289, 0.4751], ["In", 0.2501, 0.2544, 0.4658], ["Al", 0.9962, 0.5083, 0.467], ["In", 0.2624, 0.7744, 0.4503], ["Al", 0.5047, 0.9968, 0.4547], ["In", 0.7031, 0.1981, 0.4715], ["Al", 0.5062, 0.5293, 0.4662], ["In", 0.7082, 0.7502, 0.4629], ["As", 0.1063, 0.3743, 0.4203], ["As", 0.3836, 0.136, 0.4175], ["As", 0.1035, 0.8931, 0.4195], ["As", 0.3793, 0.619, 0.4131], ["As", 0.6127, 0.3744, 0.4265], ["As", 0.8827, 0.1294, 0.4261], ["As", 0.6161, 0.878, 0.4065], ["As", 0.8755, 0.6361, 0.4237], ["Al", 0.9964, 0.2475, 0.374], ["In", 0.2509, 0.0044, 0.3715], ["Al", 0.9958, 0.7529, 0.3738], ["In", 0.2406, 0.4915, 0.3711], ["Al", 0.5028, 0.2575, 0.3727], ["In", 0.7622, 0.0089, 0.3715], ["Al", 0.4972, 0.7454, 0.3689], ["In", 0.7489, 0.4985, 0.3753], ["As", 0.1142, 0.125, 0.3254], ["As", 0.3858, 0.375, 0.3254], ["As", 0.1142, 0.625, 0.3254], ["As", 0.3858, 0.875, 0.3254], ["As", 0.6142, 0.125, 0.3254], ["As", 0.8858, 0.375, 0.3254], ["As", 0.6142, 0.625, 0.3254], ["As", 0.8858, 0.875, 0.3254], ["Al", 0.0, 0.0, 0.2789], ["In", 0.25, 0.25, 0.2789], ["Al", 0.0, 0.5, 0.2789], ["In", 0.25, 0.75, 0.2789], ["Al", 0.5, 0.0, 0.2789], ["In", 0.75, 0.25, 0.2789], ["Al", 0.5, 0.5, 0.2789], ["In", 0.75, 0.75, 0.2789], ["As", 0.1142, 0.375, 0.2324], ["As", 0.3858, 0.125, 0.2324], ["As", 0.1142, 0.875, 0.2324], ["As", 0.3858, 0.625, 0.2324], ["As", 0.6142, 0.375, 0.2324], ["As", 0.8858, 0.125, 0.2324], ["As", 0.6142, 0.875, 0.2324], ["As", 0.8858, 0.625, 0.2324], ["Al", 0.0, 0.25, 0.1859], ["In", 0.25, 0.0, 0.1859], ["Al", 0.0, 0.75, 0.1859], ["In", 0.25, 0.5, 0.1859], ["Al", 0.5, 0.25, 0.1859], ["In", 0.75, 0.0, 0.1859], ["Al", 0.5, 0.75, 0.1859], ["In", 0.75, 0.5, 0.1859], ["As", 0.1142, 0.125, 0.1395], ["As", 0.3858, 0.375, 0.1395], ["As", 0.1142, 0.625, 0.1395], ["As", 0.3858, 0.875, 0.1395], ["As", 0.6142, 0.125, 0.1395], ["As", 0.8858, 0.375, 0.1395], ["As", 0.6142, 0.625, 0.1395], ["As", 0.8858, 0.875, 0.1395], ["Al", 0.9976, 0.9963, 0.0907], ["In", 0.2507, 0.2485, 0.0948], ["Al", 0.0011, 0.4952, 0.0924], ["In", 0.2529, 0.7489, 0.0937], ["Al", 0.5035, 0.9991, 0.0939], ["In", 0.7604, 0.237, 0.0898], ["Al", 0.5042, 0.499, 0.092], ["In", 0.7541, 0.7481, 0.0916], ["As", 0.1129, 0.365, 0.0484], ["As", 0.4001, 0.1364, 0.0487], ["As", 0.1136, 0.8608, 0.044], ["As", 0.4034, 0.6402, 0.0481], ["As", 0.6114, 0.3629, 0.0439], ["As", 0.9031, 0.1234, 0.0399], ["As", 0.6088, 0.8705, 0.0458], ["As", 0.8949, 0.6219, 0.0432], ["Al", 0.0694, 0.258, 0.9811], ["In", 0.2642, 0.9993, 0.013], ["Al", 0.0482, 0.702, 0.9952], ["In", 0.2648, 0.497, 0.0154], ["Al", 0.4551, 0.2901, 0.9959], ["In", 0.7537, 0.9904, 0.0041], ["Al", 0.5221, 0.7392, 0.9928], ["In", 0.7375, 0.5043, 0.0034], ["O", 0.9133, 0.4382, 0.5049], ["N", 0.6944, 0.0924, 0.8625], ["Si", 0.2563, 0.2594, 0.813], ["Hf", 0.5194, 0.2784, 0.8023], ["O", 0.4762, 0.1895, 0.857], ["Si", 0.1557, 0.334, 0.7255], ["O", 0.0218, 0.1334, 0.8297], ["N", 0.7812, 0.9446, 0.6722], ["Hf", 0.6797, 0.9879, 0.5433], ["O", 0.282, 0.7372, 0.5146], ["Si", 0.9682, 0.4033, 0.702], ["O", 0.4674, 0.2991, 0.6666], ["N", 0.436, 0.4315, 0.5954], ["N", 0.8335, 0.3991, 0.7199], ["O", 0.3583, 0.8324, 0.718], ["O", 0.6482, 0.3281, 0.6256], ["Hf", 0.9848, 0.1762, 0.7656], ["Si", 0.5214, 0.3864, 0.6335], ["O", 0.8602, 0.6998, 0.886], ["Hf", 0.5764, 0.172, 0.9098], ["N", 0.1362, 0.8328, 0.6819], ["O", 0.1399, 0.1056, 0.8955], ["O", 0.6426, 0.4933, 0.7492], ["Si", 0.6047, 0.432, 0.8689], ["Si", 0.6264, 0.1482, 0.7173], ["N", 0.2579, 0.1185, 0.8238], ["O", 0.2753, 0.5155, 0.9014], ["O", 0.9774, 0.5263, 0.578], ["Si", 0.9601, 0.8757, 0.5587], ["Si", 0.4904, 0.534, 0.5627], ["O", 0.9748, 0.4633, 0.6558], ["O", 0.8466, 0.345, 0.5811], ["O", 0.9491, 0.3708, 0.7975], ["N", 0.3675, 0.6699, 0.8246], ["N", 0.143, 0.2954, 0.7789], ["Si", 0.0755, 0.4325, 0.7892], ["Hf", 0.7916, 0.4303, 0.7851], ["O", 0.5007, 0.0025, 0.9035], ["Hf", 0.7644, 0.8371, 0.7233], ["N", 0.541, 0.9146, 0.8055], ["O", 0.8287, 0.5817, 0.7995], ["Hf", 0.7223, 0.6713, 0.9211], ["O", 0.3206, 0.9241, 0.7878], ["Hf", 0.7091, 0.9425, 0.9053], ["O", 0.4605, 0.8172, 0.9514], ["O", 0.4104, 0.8852, 0.4689], ["N", 0.2564, 0.2631, 0.5322], ["O", 0.4649, 0.4837, 0.5161], ["O", 0.8016, 0.4916, 0.9402], ["O", 0.1425, 0.7277, 0.8775], ["O", 0.8217, 0.6148, 0.6309], ["O", 0.1793, 0.0724, 0.672], ["Hf", 0.8619, 0.1473, 0.8619], ["O", 0.6866, 0.0468, 0.7427], ["O", 0.0044, 0.7461, 0.5508], ["N", 0.3671, 0.8705, 0.8692], ["O", 0.0006, 0.4739, 0.9057], ["Si", 0.8332, 0.0769, 0.6777], ["O", 0.364, 0.3181, 0.7877], ["O", 0.9407, 0.3215, 0.966], ["O", 0.1528, 0.6012, 0.9782], ["O", 0.0081, 0.95, 0.5197], ["Si", 0.1541, 0.0287, 0.9376], ["O", 0.0775, 0.0219, 0.7594], ["O", 0.2119, 0.5225, 0.5706], ["Si", 0.3766, 0.6973, 0.7063], ["Hf", 0.4656, 0.7898, 0.5168], ["Si", 0.1241, 0.2059, 0.5402], ["O", 0.0354, 0.6727, 0.6429], ["N", 0.1499, 0.522, 0.8177], ["Hf", 0.2087, 0.9486, 0.7247], ["Hf", 0.4136, 0.0286, 0.8369], ["N", 0.799, 0.8821, 0.7867], ["O", 0.6288, 0.6436, 0.9752], ["O", 0.5774, 0.4933, 0.6637], ["Hf", 0.1496, 0.6569, 0.5408], ["O", 0.6308, 0.6936, 0.7903], ["Hf", 0.6119, 0.9336, 0.6526], ["Si", 0.0969, 0.8025, 0.6321], ["O", 0.6339, 0.8369, 0.5168], ["O", 0.2602, 0.3306, 0.857], ["O", 0.6709, 0.3722, 0.8268], ["Si", 0.9498, 0.571, 0.6254], ["Hf", 0.9965, 0.824, 0.8925], ["Hf", 0.6581, 0.6313, 0.6347], ["O", 0.4765, 0.6405, 0.7347], ["O", 0.442, 0.2179, 0.946], ["O", 0.6187, 0.5586, 0.5804], ["N", 0.376, 0.4092, 0.9776], ["O", 0.8263, 0.908, 0.5609], ["O", 0.4308, 0.9311, 0.6408], ["Hf", 0.7926, 0.7279, 0.8273], ["O", 0.8942, 0.1371, 0.6356], ["Hf", 0.5134, 0.7669, 0.8365], ["Si", 0.4549, 0.0173, 0.5972], ["O", 0.8329, 0.1573, 0.7986], ["Hf", 0.0818, 0.1701, 0.64], ["N", 0.4319, 0.9088, 0.5621], ["O", 0.5889, 0.8659, 0.7134], ["Hf", 0.3089, 0.5082, 0.8385], ["Si", 0.1379, 0.0687, 0.846], ["Si", 0.6093, 0.6275, 0.7452], ["Hf", 0.0999, 0.6913, 0.7172], ["Hf", 0.347, 0.1741, 0.6721], ["O", 0.1683, 0.3183, 0.9465], ["Hf", 0.3775, 0.7865, 0.609], ["N", 0.0379, 0.2723, 0.7011], ["O", 0.0945, 0.1506, 0.4935], ["O", 0.5633, 0.6591, 0.4812], ["N", 0.2874, 0.9759, 0.9461], ["O", 0.0955, 0.1238, 0.5796], ["Hf", 0.3123, 0.3446, 0.9237], ["Si", 0.8999, 0.3954, 0.9256], ["Hf", 0.759, 0.2138, 0.6], ["O", 0.2567, 0.6344, 0.7142], ["Si", 0.3979, 0.9114, 0.921], ["O", 0.725, 0.1764, 0.6793], ["Si", 0.9432, 0.4072, 0.5529], ["O", 0.0167, 0.8935, 0.6075], ["O", 0.7614, 0.1502, 0.5441], ["O", 0.1038, 0.5896, 0.4879], ["O", 0.0064, 0.7134, 0.9425], ["O", 0.7591, 0.8371, 0.9506], ["Hf", 0.1191, 0.586, 0.9149], ["N", 0.6023, 0.0446, 0.5999], ["O", 0.5256, 0.0815, 0.6925], ["N", 0.0746, 0.4695, 0.7333], ["O", 0.4169, 0.6868, 0.6576], ["O", 0.8617, 0.297, 0.8904], ["N", 0.6583, 0.7892, 0.8738], ["O", 0.4773, 0.4273, 0.8477], ["O", 0.8733, 0.9692, 0.883], ["O", 0.0528, 0.3232, 0.5538], ["O", 0.2088, 0.2796, 0.629], ["O", 0.9615, 0.7773, 0.8279], ["O", 0.0603, 0.9303, 0.9347], ["N", 0.6125, 0.2712, 0.7434], ["Hf", 0.2476, 0.7928, 0.8289], ["O", 0.6951, 0.6763, 0.7076], ["O", 0.6158, 0.3389, 0.906], ["O", 0.1092, 0.932, 0.8412], ["Hf", 0.6884, 0.0136, 0.8033], ["O", 0.2742, 0.3007, 0.7067], ["O", 0.1253, 0.1131, 0.9782], ["Hf", 0.6746, 0.376, 0.699], ["O", 0.6807, 0.0724, 0.9492], ["O", 0.5005, 0.1097, 0.7847], ["Hf", 0.2726, 0.3727, 0.5811], ["O", 0.9071, 0.0899, 0.7192], ["O", 0.9346, 0.7766, 0.7316], ["O", 0.6442, 0.5602, 0.8786], ["O", 0.4366, 0.6656, 0.5671], ["Hf", 0.9848, 0.8792, 0.7811], ["O", 0.1396, 0.7953, 0.7665], ["O", 0.3365, 0.0616, 0.7223], ["O", 0.6109, 0.7862, 0.6236], ["N", 0.605, 0.0622, 0.4904], ["O", 0.3796, 0.1259, 0.6106], ["Hf", 0.4655, 0.956, 0.7452], ["O", 0.207, 0.7696, 0.6018]]}, "definitions": "The barrier for holes is the channel's valence edge less the insulator's, and that for electrons is the insulator's conduction edge less the channel's. By our own rule, the glass's valence edge passes over one filled level for every 20 anions, which in oxides usually puts it 0.2 to 0.7 eV under the highest, and with nitrogen can put it further. Its conduction edge passes over up to as many empty levels that are spread over fewer than ten atoms.", "run_times": ["r²SCAN and HSE06 on the channel's crystal in our DFT code (8 atoms): 322 s on 16 vCPUs (Intel Xeon).", "melt, quench and vibrations of the glass with PET-MAD, 6 runs (107 atoms): 1,753 to 2,466 s each on 4 vCPUs (AMD EPYC).", "r²SCAN relaxation of the glass in our DFT code, 6 runs (107 atoms): 233 to 1,098 s each on 16 vCPUs (Intel Xeon).", "levels of the glass in our DFT code, once with HSE06 and twice with dielectric-dependent PBE0, 6 runs (107 atoms): 593 to 858 s each on 16 vCPUs (Intel Xeon).", "melt and quench of the insulator on the channel with PET-MAD, 10 runs (248 atoms): 673 to 1,299 s each on 16 vCPUs (AMD EPYC, Intel Xeon).", "r²SCAN relaxation of the stack in our DFT code, 10 runs (248 atoms): 356 to 1,072 s each on 16 vCPUs (AMD EPYC, Intel Xeon)."]}